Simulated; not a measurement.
{"formula": "TlCuTiSe3", "space_group": "P2_1/m", "property": "band gap", "method": {"name": "HSE06, without phonons or spin–orbit coupling, but for the values that name the coupling", "program": "dft", "known_error": "In our tests on nine compounds of Cu with an early transition metal, HSE06 was usually too wide, by 0.3 eV on average, and in two such oxides of Ag it was within 0.25."}, "notes": ["HSE06's band edges were sought on its k-mesh, at points where the ground state's bands lie at or near their edges, and where its own levels pointed to a narrower gap. So a place that symmetry doesn't fix is usually taken from those bands, and is only rough.", "The change that spin–orbit coupling makes to the gap is from HSE06 made self-consistent with it.", "Coordinates of k are in the reciprocal axes of the conventional cell."], "values": {"band_gap_eV": 0.85, "gap_type": "indirect", "valence_top_at": "zone-boundary point k = (0.5, 0, −0.5)", "conduction_bottom_at": "near k = (0.26, 0, 0.04)", "least_direct_gap_eV": 0.96, "least_direct_gap_at": "near k = (0.24, 0, −0.2)", "band_gap_with_spin_orbit_eV": 0.77, "least_direct_gap_with_spin_orbit_eV": 0.9}, "structure": {"cell": {"a": 8.206, "b": 3.749, "c": 9.846, "beta": 113.18}, "sites": [["Tl", "2e", 0.2332, 0.25, 0.2188], ["Cu", "2e", 0.4228, 0.25, 0.8971], ["Ti", "2e", 0.8014, 0.25, 0.3317], ["Se", "2e", 0.4039, 0.25, 0.6487], ["Se", "2e", 0.7446, 0.25, 0.0641], ["Se", "2e", 0.9588, 0.25, 0.6246]], "relaxed_in": "r²SCAN", "starting_structure": "a calculated one, made by putting other elements into a structure from the Materials Project or the Crystallography Open Database and relaxing it with the learned potential PET-OMat"}, "ground_state": {"method": "r²SCAN", "program": "dft", "energy_above_hull_meV_per_atom": 7, "band_gap_eV": 0.35, "band_gap_with_spin_orbit_eV": 0.3, "magnetic_order": "none"}, "notes_on_the_results": {"notes": ["The coupling changes the ground state's gap by at most a third, and on average narrows its direct gaps by under a third of the least one, so the bands are taken not to be inverted by it."]}, "run_times": {"this_property": ["HSE06 single point with band energies, 3 runs (12 atoms): from 29 s (18 k-points, bands at 10 k-points) to 2.1 min (70 k-points, bands at 10 k-points) on 16 vCPUs (Intel Xeon), summing to 3.2 min.", "HSE06 single point, 3 runs (12 atoms): from 18 s (36 k-points) to 43 s (70 k-points) on 16 vCPUs, summing to 95 s.", "HSE06+SOC single point with band energies (12 atoms, 36 k-points, bands at 3 k-points): 3.2 min on 32 vCPUs (Intel Xeon).", "Together these used 3.0 vCPU-hours."]}}